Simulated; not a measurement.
{"film": "hydrogenated amorphous silicon carbonitride (SiCN:H) with 21% H", "guest": "Mo", "charge": "+1", "method": "Plane-wave PAW DFT in our DFT code, at Γ, in fixed periodic cells with one added atom of the guest. Many starts were proposed by a learned potential, and r²SCAN found every structure here, with a cutoff of 330 eV, coarse grids and a held total spin. Energies are single points at those structures, with a free spin and the program's search for lower electronic states, in r²SCAN, r²SCAN+rVV10 and PBEsol at 570 eV, and in HSE06 and DD-PBE0 at 510 eV. (The cutoffs are smooth, and the program's warnings quote their upper ends, 10% higher.) Another method may prefer another site, spin or path than r²SCAN's. DD-PBE0 is PBE0 with 1/ε∞ of exact exchange, here 0.23. A full shell with a wide gap was tested for a magnetic state only in r²SCAN. There is no spin–orbit coupling, and no thermal or zero-point term. A cell's highest filled and lowest empty Kohn–Sham levels are given where they lie at the guest, shifted for its images, which can put them outside the gap.", "cells": "The film is modelled by 5 periodic cells, with no surface, which were chosen from 12 for a low energy and a wide gap. Each was built from chosen groups, with no dangling bond, by Wooten, Winer and Weaire's bond switching on our own rough springs, at a chosen 2.35 g/cm³, so its chemistry is assumed, and a deposited film has more defects. The learned potential PET-MAD-S 1.6 then relaxed each, with or without a brief anneal, and kept whichever of 60 or more local disturbances lowered it, and r²SCAN+rVV10 relaxed it to zero stress. This record uses 2 of them. Once relaxed, the first has one twofold N.", "check_against_measurements": "This film and charge haven't been checked. In the method's main check, which it missed, singly charged ions' barriers in SiO₂ and As₂Se₃ were about a quarter too low. Six looser comparisons were from 56% too low to 31% too high, and four disputed or doubtful measurements were missed by factors of 2 to 9.", "known_errors": "Cells' barriers scatter by a median 21% of their mean. A missed chain leaves a barrier too high, and a missed site too low. Searched twice as hard from another seed, 11 barriers under 2.8 eV moved by a mean of 7% (37% at worst). Higher ones are usually too high: 11 moved by a mean of 12% (39% at worst), mostly downwards. The RPA, at r²SCAN's structures, differed from 113 full shells' barriers by a mean of 4%, and VASP's r²SCAN from 14 barriers by 1%. In cells four times as large, 9 barriers at charge +1 moved by a mean of 1.4%, and 3 other saddles weren't found again. Real films have rarer and deeper traps, and other defects, than a few small cells do.", "film_alone": {"atoms_in_a_cell": {"Si": 46, "N": 32, "C": 26, "H": 28}, "density_g_per_cm3": 2.51, "r²SCAN_permittivity_at_Γ_as_a_median_of_three_cells": {"static": 7.48, "optical": 4.29}, "gap_at_Γ_eV": {"r²SCAN": 3.16, "r²SCAN+rVV10": 3.14, "PBEsol": 2.68, "HSE06": 3.91, "DD-PBE0": 4.5}, "flaws_summed_over_these_cells": {"N with 2 bonds": 1, "C with 5 bonds": 1, "Si with 5 bonds": 1, "N with 4 bonds": 1}}, "definitions": "A cell's barrier is the highest top on the lowest chain of hops found that takes the guest from its lowest site to a site at least 10 Å away, and counts from the lowest site. The search, in r²SCAN, pulled the guest from the low sites in many directions, ran elastic bands between some of them, converged the saddles that mattered, and relaxed to both sides of each. The other methods were run only at the first site and r²SCAN's one or two highest tops, so they can miss their own highest. It's that atom's own barrier, with no field and no other defect. The charge is the whole cell's, and the barrier has no correction for its images. The film's strain energy is that of its atoms as they stand, with the guest taken away, over the untouched film. Its lasting change compares the last site with the first, each emptied and relaxed. Two of the film's atoms count as bonded up to 0.33 Å over their covalent radii's sum, unless both are Si, Ge, B or P and they share two or more N, O or C neighbours. A bond is listed as broken or made only if their distance also changes by over 0.5 Å, and a metal's contacts with metals, Si or Ge aren't listed.", "this_charge's_mean_energy_over_the_stablest_at_mid-gap_eV": {"HSE06": 0.28}, "mean_barrier_eV": {"r²SCAN": 4.51, "r²SCAN+rVV10": 4.5, "PBEsol": 4.82, "HSE06": 4.42, "DD-PBE0": 4.44}, "methods_spread_percent_of_r²SCAN's": 9, "methods_agree_on_the_cells'_order": true, "rates": {"about": "log₁₀ of the rate a second of such a move, from each method's mean barrier, with an assumed prefactor of 10¹³ a second, no field, and the film and the charge unchanged. An error of 0.2 eV is 1.5 powers of ten at 400 °C.", "100 °C": {"r²SCAN": -47.9, "r²SCAN+rVV10": -47.8, "PBEsol": -52.1, "HSE06": -46.7, "DD-PBE0": -47.0, "r²SCAN's_slowest_and_fastest_cells": [-55.4, -40.3]}, "400 °C": {"r²SCAN": -20.8, "r²SCAN+rVV10": -20.7, "PBEsol": -23.1, "HSE06": -20.1, "DD-PBE0": -20.2, "r²SCAN's_slowest_and_fastest_cells": [-24.9, -16.6]}}, "by_cell": {"cell 1": {"search": "9 paths that a learned potential proposed, 619 pulls (251 of them drawing together atoms of the film that had lost a bond) and 20 bands met 374 sites and 33 converged saddles, in 30,522 force calls, of which the last 8,269 gained little or nothing.", "barrier_eV": {"r²SCAN": 5.07, "r²SCAN+rVV10": 5.06, "PBEsol": 5.3, "HSE06": 4.81, "DD-PBE0": 4.84}, "r²SCAN": {"lowest_site": {"film's_bonds_changed": {"broken": {"Si–C": 3, "Si–N": 5}, "made": {"Si–N": 3, "Si–C": 2}}, "neighbours_Å": "N 1.77, N 1.97, Si 2.53, Si 2.54", "guest's_Bader_charge_e": 1.2, "cell's_moment_μB": 1.0, "guest's_Hirshfeld_moment_μB": 0.96, "lowest_empty_level": {"over_the_film's_valence_edge_eV": 1.22, "share_on_the_guest": 0.68}, "film's_strain_energy_eV": 3.76, "atoms_within_3.6_Å_of_the_guest_xyz": "N -0.15 0.81 -1.57; N 0.23 -0.44 1.90; Si -2.15 1.29 0.34; Si 1.28 2.00 0.89; H -1.08 -1.37 -2.43; H 1.95 -1.39 -1.92; Si 0.06 -2.09 2.39; Si -1.26 1.90 -2.24; H -0.06 -2.99 1.22; H 1.37 -0.11 -2.96; Si 0.24 0.64 3.26; H -0.88 -2.89 -1.65; H 3.31 1.04 0.23; C -1.91 2.81 -0.78; N 2.97 1.53 1.05; H -1.99 -2.84 0.65; N -2.66 -2.15 0.97; C 0.47 2.38 2.61"}, "highest_top": {"distance_from_the_lowest_site_Å": 4.9, "film's_bonds_changed_since_then": {"made": {"Si–N": 3}}, "neighbours_Å": "H 1.84, H 2.14, N 2.18, H 2.34", "guest's_Bader_charge_e": 0.85, "cell's_moment_μB": 5.0, "guest's_Hirshfeld_moment_μB": 4.05, "highest_filled_level": {"over_the_film's_valence_edge_eV": 0.47, "share_on_the_guest": 0.49}, "lowest_empty_level": {"over_the_film's_valence_edge_eV": 1.92, "share_on_the_guest": 0.39}, "film's_strain_energy_eV": 0.39, "atoms_within_3.6_Å_of_the_guest_xyz": "H -1.55 0.06 0.99; H -0.63 -0.69 -1.93; N 1.28 0.14 1.76; H 0.73 0.56 -2.15; H 2.18 0.02 1.30; C 0.07 -0.17 -2.65; Si -1.31 0.00 2.60; H -1.50 -2.63 -0.08; H -1.35 2.93 0.41; H 1.39 -2.33 -1.88; H -2.72 0.62 -1.77; Si 1.31 -1.39 2.81; H -2.99 -1.74 0.10; H 0.48 -3.41 -0.34; Si 1.32 1.76 2.69; H 2.40 2.59 0.33; Si 3.51 0.58 -0.39"}, "hops": [{"top_eV": 3.63, "top_is": "the highest point of a pull or a band, as no saddle converged", "neighbours_at_the_top_Å": "N 1.92, H 2.43, Si 2.51, N 2.72", "next_site_eV": 0.73, "neighbours_there_Å": "N 1.93, N 1.95, Si 2.41", "guest_moves_Å": 0.7, "film's_largest_move_Å": 1.2, "lesser_sites_passed": 1}, {"top_eV": 5.07, "neighbours_at_the_top_Å": "H 1.84, H 2.14, N 2.18, H 2.34", "next_site_eV": 3.63, "neighbours_there_Å": "H 1.71, H 2.08, N 2.09, H 2.15", "guest_moves_Å": 6.1, "film's_largest_move_Å": 1.3, "lesser_sites_passed": 4}, {"top_eV": 4.57, "neighbours_at_the_top_Å": "H 1.67, H 2.15, H 2.36, N 2.39, Si 2.44", "next_site_eV": 1.07, "neighbours_there_Å": "H 1.73, N 2.18, N 2.23, N 2.25, Si 2.31, C 2.32, Si 2.38", "guest_moves_Å": 4.2, "film's_largest_move_Å": 2.5, "lesser_sites_passed": 6}, {"top_eV": 3.9, "neighbours_at_the_top_Å": "N 2.11, H 2.15, H 2.23, N 2.29, Si 2.34, C 2.44, C 2.56", "next_site_eV": 1.45, "neighbours_there_Å": "N 1.93, N 1.99, C 2.10, Si 2.38, Si 2.57, N 2.74", "guest_moves_Å": 3.5, "film's_largest_move_Å": 1.1, "lesser_sites_passed": 1}, {"top_eV": 2.23, "neighbours_at_the_top_Å": "C 1.97, N 1.97, N 2.04, Si 2.60", "next_site_eV": 0.83, "neighbours_there_Å": "C 1.94, N 2.00, N 2.01, Si 2.51", "guest_moves_Å": 0.6, "film's_largest_move_Å": 1.7}, {"top_eV": 3.81, "top_is": "the highest point of a pull or a band, as no saddle converged", "neighbours_at_the_top_Å": "N 1.92, N 1.95, Si 2.43, C 2.72", "next_site_eV": 3.21, "neighbours_there_Å": "N 1.93, N 1.95, Si 2.36, N 2.43", "guest_moves_Å": 1.9, "film's_largest_move_Å": 1.4, "lesser_sites_passed": 1}], "film's_bonds_changed_at_the_end": {"broken": {"Si–N": 2, "Si–H": 2, "Si–C": 2}, "made": {"Si–N": 5, "Si–H": 2}}, "lasting_change_in_the_film_eV": -0.15}}, "cell 2": {"search": "8 paths that a learned potential proposed, 637 pulls (236 of them drawing together atoms of the film that had lost a bond) and 23 bands met 379 sites and 60 converged saddles, in 31,441 force calls, of which the last 7,858 gained little or nothing.", "barrier_eV": {"r²SCAN": 3.95, "r²SCAN+rVV10": 3.95, "PBEsol": 4.33, "HSE06": 4.04, "DD-PBE0": 4.04}, "r²SCAN": {"lowest_site": {"film's_bonds_changed": {"broken": {"Si–N": 2, "Si–C": 1}}, "neighbours_Å": "H 1.97, N 2.10, N 2.14, N 2.31, Si 2.37, C 2.44, Si 2.48", "guest's_Bader_charge_e": 1.03, "cell's_moment_μB": 1.0, "guest's_Hirshfeld_moment_μB": 0.82, "highest_filled_level": {"over_the_film's_valence_edge_eV": -0.2, "share_on_the_guest": 0.34}, "lowest_empty_level": {"over_the_film's_valence_edge_eV": 1.04, "share_on_the_guest": 0.5}, "film's_strain_energy_eV": 3.1, "atoms_within_3.6_Å_of_the_guest_xyz": "H -0.68 1.79 -0.47; N -1.19 -0.36 -1.70; N 0.09 -2.12 0.23; N 1.91 -0.80 -1.02; Si 2.32 0.46 0.11; C 1.79 -0.32 1.63; Si -1.11 -0.52 2.15; Si -0.92 1.33 -1.97; Si 1.04 -2.00 1.79; N 0.76 1.27 -2.52; Si 1.29 -2.50 -1.02; Si 1.34 -0.43 -2.67; Si -1.64 -2.72 0.40; N -2.47 -1.53 1.40; H -1.91 2.22 1.50; Si -1.24 -1.96 -2.42; H -3.01 1.61 0.26; H 0.33 1.33 3.18; C -0.20 -1.88 3.06"}, "highest_top": {"distance_from_the_lowest_site_Å": 5.2, "film's_bonds_changed_since_then": "none", "neighbours_Å": "H 1.70, H 2.02, N 2.23, N 2.47, N 2.81", "guest's_Bader_charge_e": 1.06, "cell's_moment_μB": 1.0, "guest's_Hirshfeld_moment_μB": 1.74, "lowest_empty_level": {"over_the_film's_valence_edge_eV": 1.59, "share_on_the_guest": 0.67}, "film's_strain_energy_eV": 3.58, "atoms_within_3.6_Å_of_the_guest_xyz": "H 1.49 -0.29 -0.78; H 0.12 -0.66 1.90; N -1.37 0.05 -1.75; Si 2.23 0.16 0.77; C 1.20 -1.01 1.90; N 1.57 1.69 0.90; H -2.28 -0.30 -1.43; N -0.59 -2.29 -1.53; H -1.46 -2.45 -1.03; H 1.48 0.00 -2.75; Si -1.48 1.72 -2.15; Si -0.63 -1.15 -2.87; C 0.00 2.82 -1.73; H 2.29 -2.31 -0.70; Si 1.35 -2.95 1.49; H -2.17 -2.43 1.47"}, "hops": [{"top_eV": 3.52, "neighbours_at_the_top_Å": "H 1.95, N 1.97, H 2.34, H 2.43", "next_site_eV": 2.29, "neighbours_there_Å": "H 1.69, N 2.18, C 2.26, Si 2.34, N 2.38", "guest_moves_Å": 4.8, "film's_largest_move_Å": 1.1, "lesser_sites_passed": 3}, {"top_eV": 3.95, "neighbours_at_the_top_Å": "H 1.70, H 2.02, N 2.23, N 2.47, N 2.81", "next_site_eV": 2.08, "neighbours_there_Å": "H 1.78, C 2.04, H 2.06, N 2.34, N 2.51, Si 2.58", "guest_moves_Å": 2.1, "film's_largest_move_Å": 0.9, "lesser_sites_passed": 4}, {"top_eV": 3.56, "neighbours_at_the_top_Å": "H 1.78, H 2.20, N 2.23, N 2.44, Si 2.99", "next_site_eV": 3.09, "neighbours_there_Å": "H 1.69, N 2.20, H 2.43, N 2.44, Si 2.67, N 2.75, N 2.80", "guest_moves_Å": 2.5, "film's_largest_move_Å": 1.9, "lesser_sites_passed": 2}, {"top_eV": 3.67, "top_is": "the highest point of a pull or a band, as no saddle converged", "neighbours_at_the_top_Å": "H 1.68, N 2.14, Si 2.53, N 2.54", "next_site_eV": 2.0, "neighbours_there_Å": "N 1.96, H 2.12, N 2.21, C 2.29, Si 2.32, N 2.68", "guest_moves_Å": 1.7, "film's_largest_move_Å": 2.3, "lesser_sites_passed": 3}, {"top_eV": 2.5, "neighbours_at_the_top_Å": "N 1.94, H 2.09, N 2.20, Si 2.39", "next_site_eV": 2.16, "neighbours_there_Å": "Si 2.28, N 2.28, N 2.34, N 2.36, N 2.37, N 2.59", "guest_moves_Å": 1.7, "film's_largest_move_Å": 1.6, "lesser_sites_passed": 1}, {"top_eV": 3.53, "top_is": "the highest point of a pull or a band, as no saddle converged", "neighbours_at_the_top_Å": "N 1.83, N 2.13, Si 2.29, N 2.37, N 2.81", "next_site_eV": 2.67, "neighbours_there_Å": "N 1.85, N 2.19, Si 2.30, C 2.36, N 2.39, Si 2.58", "guest_moves_Å": 1.9, "film's_largest_move_Å": 1.4, "lesser_sites_passed": 2}], "film's_bonds_changed_at_the_end": {"broken": {"Si–N": 1, "Si–C": 1}, "made": {"Si–N": 3, "Si–C": 1}}, "lasting_change_in_the_film_eV": -0.59}}}, "doubts": ["Some of these results are doubtful; see the notes after them."], "notes_on_the_results": {"doubts": ["At the highest top in cell 1, the state in r²SCAN, r²SCAN+rVV10, PBEsol, HSE06 and DD-PBE0 has a moment of about 5 μB, but the structure was found with 1.", "At the highest top in cell 1, the program questions the state or energy in r²SCAN, r²SCAN+rVV10 and PBEsol (changed_orbitals).", "In cell 1 the single points put the barrier far from the search's own, so an electronic state probably differs.", "At the lowest site in cell 1, the guest binds to or undoes a flaw of the cell's own (C with 5 bonds), which may hold some of the charge, and may be rarer in a real film.", "At the highest top in cell 2, in r²SCAN, r²SCAN+rVV10, PBEsol, HSE06 and DD-PBE0, much of the spin lies in the film, away from the guest.", "At the lowest site in cell 2, the guest binds to or undoes a flaw of the cell's own (N with 4 bonds, Si with 5 bonds), which may hold some of the charge, and may be rarer in a real film."]}, "run_times": ["further relaxations at one charge, in r²SCAN at the searches' cutoff, in our DFT code, 2 runs (133 atoms): 2,583 to 4,155 s each on 16 vCPUs (Intel Xeon).", "a stretch of the search for hops, in r²SCAN at the searches' cutoff, in our DFT code, 2 runs (133 atoms): 8,479 to 8,585 s each on 16 vCPUs (Intel Xeon).", "a stretch of the search for hops, in r²SCAN at the searches' cutoff, in our DFT code, 6 runs (133 atoms): 464 to 4,234 s each on one H100.", "searches for saddles and their ends with a learned potential, and not DFT, 4 runs (133 atoms): 276 to 564 s each on one shared H100.", "saddles from proposed paths, in r²SCAN at the searches' cutoff, in our DFT code, 2 runs (133 atoms): 603 to 718 s each on one H100.", "bands that could complete a lower chain, in r²SCAN at the searches' cutoff, in our DFT code (133 atoms): 206 s on one H100.", "relaxations of the film with the guest taken out, in r²SCAN at the searches' cutoff, in our DFT code, 3 runs (132 atoms): 228 to 656 s each on 4 vCPUs (AMD EPYC 9755, Intel Xeon).", "single points in r²SCAN, with the search for lower states, in our DFT code, 9 runs (132 to 133 atoms): 83 to 660 s each on 8 vCPUs (AMD EPYC, AMD EPYC 9755, Intel Xeon).", "single points in r²SCAN, then r²SCAN+rVV10, then PBEsol, with the search for lower states, in our DFT code, 4 runs (133 atoms): 223 to 407 s each on 8 vCPUs (AMD EPYC 9755, Intel Xeon).", "single points in HSE06, then DD-PBE0, with the search for lower states, in our DFT code, 4 runs (133 atoms): 25 to 36 s each on one H100."]}